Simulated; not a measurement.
{"formula": "Sr2Ni2ZrS5", "space_group": "C2/m", "property": "Bader charges", "method": {"name": "r²SCAN, with Bader's analysis of the density", "program": "our DFT code", "known_error": "In our tests on over 100 crystals, our DFT code's and VASP's mean charges of an element differed by 0.01 e in the median, and by about 0.3 e at most, in perchlorates, where our DFT code's match a calculation with all the electrons."}, "notes": ["Sites are numbered by element in the order of the structure's list, and are given only where an element's atoms differ by 0.05 e or more.", "A Bader charge is not an oxidation state: in a salt it's usually smaller, and in an alloy it also counts how the atoms share the space.", "Our own script averages the atoms' charges, and gives any maximum of the density on a bond between two like atoms of a non-metal or metalloid to those atoms.", "Electrons between the atoms, as in an electride, count as an atom's unless the density has a maximum there.", "The remaining notes are on the crystal's structure and ground state.", "Without a U, r²SCAN can turn an insulating sulfide or selenide with moments into a metal, as r²SCAN did GaV₄S₈ in our tests, though most such metals had no gap in HSE06 either.", "r²SCAN can give a metal moments that are too large, or that the real one lacks, and can choose the wrong order."], "caution": "The crystal's structure or ground state is in some doubt; see the notes after the results.", "structure": {"cell": {"a": 13.049, "b": 3.845, "c": 8.736, "beta": 114.27}, "sites": [["Sr", "4i", 0.1762, 0, 0.6956], ["Ni", "4i", 0.448, 0, 0.7198], ["Zr", "2a", 0, 0, 0], ["S", "2d", 0, 0.5, 0.5], ["S", "4i", 0.1497, 0, 0.3096], ["S", "4i", 0.3838, 0, 0.0623]], "relaxed_in": "r²SCAN", "starting_structure": "a calculated one, made by putting other elements into a structure from the Materials Project or the Crystallography Open Database and relaxing it with the learned potential PET-OMat"}, "values": {"mean_charges_e": {"Sr": 1.53, "Ni": 0.44, "Zr": 2.04, "S": -1.2}, "charges_of_unlike_sites_e": {"S1": -1.19, "S2": -1.17, "S3": -1.23}, "mean_basin_volumes_Å3": {"Sr": 18.0, "Ni": 12.3, "Zr": 12.8, "S": 25.3}}, "ground_state": {"method": "r²SCAN", "program": "our DFT code", "energy_above_hull_meV_per_atom": 48, "magnetic_order": "antiferromagnetic"}, "notes_on_the_results": {"notes": ["The remaining notes are on the crystal's structure and ground state.", "Against the structure on which the magnetic orders were first compared, the lowest one's relaxation strains the crystal by up to 1.4% and shifts atoms by up to 0.04 Å."]}, "run_times": {"this_property": ["Our DFT code, r²SCAN single point with Bader charges (20 atoms, 324 k-points, spin-polarised): 77 s on 16 vCPUs (AMD EPYC)."]}}